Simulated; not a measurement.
{"formula": "MgTiO3", "space_group": "R-3", "property": "core-level shift in X-ray photoemission", "of": {"line": "O 1s", "reference": "IrO₂, in space group 136"}, "method": {"name": "r²SCAN without spin–orbit coupling, with a core electron taken out of one atom in a supercell of 80 atoms, and the valence electrons relaxed (ΔSCF). Our own script subtracts the reference crystal's result", "program": "VASP 6.6.1, with our DFT code and pydefect 0.10.1 for a charged supercell's images", "known_error": "In our tests on 16 lines of oxides with a gap, 11 shifts were 0.4 to 1.5 eV above the measured ones, by 1.1 on average, and the others, which were Ti's and those of the narrow-gap Bi₂O₂Se, were up to 0.8 below them."}, "notes": ["The hole leaves the supercell charged. The screening part includes a correction of +0.51 eV for its periodic images, with the electrons' permittivity of 3.6 to 4.8 that our DFT code gives in r²SCAN.", "Counted from the valence band's top, as the known error's measurements of such crystals are too, a shift tells as much of that top as of the atom's charge. Counted from the Fermi level, as most spectra are, the line would lie higher by up to that top's real distance from the conduction band. The top is r²SCAN's, whose error differs between kinds of state, so a small shift between two crystals with unlike tops may be the functional's.", "A positive shift is a higher binding energy than the reference's. The initial-state part is from the level's depth in the ground state, and the screening part is positive where the hole is screened less well than in the reference. Satellites, vibrations and surfaces are left out.", "The level's depth is from the crystal's own cell, and the screening part from two runs of the supercell with the same settings, with the hole and without. There the hole's atom is a species of its own, and the others may have softer PAW files.", "The reference was calculated at its measured structure.", "The remaining notes are on the crystal's structure and ground state.", "In a wide-gap oxide of Ti, V, Nb, Ta, Mo or W, the gap in r²SCAN is typically 0 to 15% below the measured edge of absorption, by our tests."], "structure": {"cell": {"a": 5.054, "c": 13.879}, "sites": [["Mg", "6c", 0, 0, 0.1454], ["Ti", "6c", 0, 0, 0.356], ["O", "18f", 0.0177, 0.3717, 0.92]], "relaxed_in": "r²SCAN", "starting_structure": "a measured one from the Crystallography Open Database"}, "values": {"binding_energy_from_the_valence_band_top_eV": 527.53, "binding_energy_shift_eV": -2.47, "initial_state_part_eV": -4.03, "screening_part_eV": 1.56, "counted_from": "the valence band's top", "reference_counted_from": "the Fermi level"}, "ground_state": {"method": "r²SCAN", "program": "our DFT code", "energy_above_hull_meV_per_atom": 0, "magnetic_order": "none"}, "run_times": {"this_property": ["Our DFT code, r²SCAN DFPT permittivity and Born charges with their ground state (10 atoms, 98 k-points, 98-point k-mesh for the density and further k-points of its own for the field's response): 7 s on 16 vCPUs (AMD EPYC).", "pydefect, image-charge correction: 2 s on 4 vCPUs (Intel Xeon).", "Its runs, timed or not, include those on its reference."]}}